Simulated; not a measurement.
{"formula": "AgAuTe", "space_group": "C2/m", "property": "Seebeck coefficient against doping and temperature", "of": {"carriers": "holes"}, "method": {"name": "Boltzmann equation at a constant relaxation time, on r²SCAN's bands with spin–orbit coupling and without rVV10", "program": "The DFT code and BoltzTraP2 26.3.1", "known_error": "In our tests on six undoped semimetals at 300 K, it had the wrong sign in four, and missed the measured coefficients by 9 to 177 μV/K. In later tests with the DFT code on ScAs and WSi₂, whose bands overlap by over 1 eV, it had the right signs, and missed their small coefficients by up to 7 μV/K. Our only test on a doped crystal whose bands overlap by over 0.1 eV in r²SCAN was Cu₃SbSe₄, which is really a semiconductor, and there it missed measured coefficients by up to 340 μV/K."}, "notes": ["Each mass is that of one parabolic band with as many holes and the same conductivity or Seebeck coefficient. Those are of the holes alone, and count the undoped crystal's own among them.", "The values without an axis are for grains of all orientations side by side. In so low a symmetry the axes are the conductivity's principal ones, which are found anew at each doping and temperature.", "While one sign of carrier conducts, the coefficient depends on how the relaxation time changes with energy, and not on its length. The second set of values has scattering in proportion to the density of states, which in doped crystals missed measurements by more, nearly always falling short, and sometimes had the wrong sign. Among undoped semimetals it had the measured sign in CoSi, NbP, NbAs, TaAs and ScAs, but on r²SCAN's bands not in Fe₂VAl.", "Doping only moves the Fermi level in the static crystal's bands, which is crude at 10²¹ per cm³. Phonon drag and polarons are left out, and whether the crystal can be so doped or so heated isn't calculated."], "caution": "Some of these results are doubtful; see the notes after them.", "structure": {"cell": {"a": 7.625, "b": 6.922, "c": 5.579, "beta": 99.86}, "sites": [["Ag", "4i", 0.0503, 0, 0.2596], ["Au", "4e", 0.25, 0.25, 0], ["Te", "4i", 0.3185, 0, 0.6746]], "relaxed_in": "r²SCAN+rVV10", "starting_structure": "a calculated one from the Alexandria database"}, "values": {"net_doping_per_cm3": [1e+18, 1e+19, 1e+20, 1e+21], "seebeck_coefficient_microvolt_per_K": {"300 K": [8, 8, 9, 15], "600 K": [15, 15, 17, 27], "900 K": [19, 19, 22, 34]}, "seebeck_coefficient_with_scattering_by_density_of_states_microvolt_per_K": {"300 K": [-15, -15, -15, -19], "600 K": [-27, -27, -28, -29], "900 K": [-38, -38, -38, -38]}, "seebeck_coefficient_by_axis_microvolt_per_K": {"best conducting": {"300 K": [9, 10, 13, 22], "600 K": [17, 18, 24, 42], "900 K": [19, 20, 28, 57]}, "second": {"300 K": [8, 8, 6, 5], "600 K": [17, 17, 13, 8], "900 K": [30, 29, 23, 7]}, "third": {"300 K": [5, 5, 6, 11], "600 K": [9, 9, 10, 19], "900 K": [8, 8, 10, 22]}}, "conductivity_over_relaxation_time_1e18_per_ohm_m_s": {"300 K": [83, 83, 85, 100], "600 K": [85, 85, 86, 110], "900 K": [87, 87, 88, 110]}, "conductivity_over_relaxation_time_by_axis_1e18_per_ohm_m_s": {"best conducting": {"300 K": [100, 100, 100, 150], "600 K": [100, 100, 110, 150], "900 K": [110, 110, 110, 150]}, "second": {"300 K": [77, 77, 78, 85], "600 K": [78, 78, 79, 85], "900 K": [79, 79, 80, 86]}, "third": {"300 K": [71, 71, 72, 84], "600 K": [72, 72, 73, 84], "900 K": [74, 74, 75, 84]}}, "undoped_seebeck_coefficient_microvolt_per_K": {"300 K": 8, "600 K": 15, "900 K": 19}, "undoped_seebeck_coefficient_with_scattering_by_density_of_states_microvolt_per_K": {"300 K": -15, "600 K": -27, "900 K": -38}, "undoped_seebeck_coefficient_by_axis_microvolt_per_K": {"best conducting": {"300 K": 9, "600 K": 17, "900 K": 19}, "second": {"300 K": 8, "600 K": 18, "900 K": 30}, "third": {"300 K": 5, "600 K": 8, "900 K": 8}}, "undoped_conductivity_over_relaxation_time_1e18_per_ohm_m_s": {"300 K": 83, "600 K": 84, "900 K": 87}, "undoped_conductivity_over_relaxation_time_by_axis_1e18_per_ohm_m_s": {"best conducting": {"300 K": 100, "600 K": 100, "900 K": 110}, "second": {"300 K": 77, "600 K": 78, "900 K": 79}, "third": {"300 K": 71, "600 K": 72, "900 K": 74}}, "undoped_carriers_of_each_sign_per_cm3": {"300 K": 4.5e+20, "600 K": 4.7e+20, "900 K": 5.2e+20}, "fermi_level_below_the_valence_band_top_eV": {"300 K": [0.24, 0.24, 0.26, 0.4], "600 K": [0.23, 0.23, 0.25, 0.38], "900 K": [0.22, 0.22, 0.23, 0.37]}, "conductivity_mass_in_electron_masses": {"300 K": [0.41, 0.41, 0.42, 0.52], "600 K": [0.43, 0.43, 0.44, 0.54], "900 K": [0.47, 0.47, 0.48, 0.57]}, "seebeck_mass_in_electron_masses": {"300 K": [0.9, 0.91, 0.94, 1.3], "600 K": [0.97, 0.97, 1.0, 1.3], "900 K": [1.1, 1.1, 1.1, 1.3]}, "highest_power_factor_over_relaxation_time_1e10_W_per_m_K2_s": {"300 K": 2.3, "600 K": 7.6, "900 K": 12}, "doping_at_that_power_factor_per_cm3": {"300 K": 1e+21, "600 K": 1e+21, "900 K": 1e+21}, "seebeck_coefficient_at_that_power_factor_microvolt_per_K": {"300 K": 15, "600 K": 27, "900 K": 34}, "overlap_of_these_bands_eV": 0.91}, "ground_state": {"method": "r²SCAN+rVV10", "program": "dft", "energy_above_hull_meV_per_atom": 21, "magnetic_order": "none"}, "notes_on_the_results": {"notes": ["The undoped crystal's own electrons and holes change the coefficient by 10 μV/K or more up to 10²¹ per cm³ at 300 K, up to 10²¹ at 600 K and up to 10²¹ at 900 K, and the second set's often at heavier doping and lower temperature too. Those values hang on the overlap, and on giving electrons and holes the same relaxation time. r²SCAN can close a real gap. HSE06 gives these bands no gap.", "The bands have an overlap of 0.91 eV, against an overlap of 0.91 eV without spin–orbit coupling. A narrow gap or an overlap can change much with the method, and these results with it.", "Within 0.3 eV of their top, the valence bands have maxima at a point near k = (0.07, 0.62, −0.06) (4 valleys) and at the zone-boundary point k = (0, 0, 0.5) (one valley, 0.18 eV lower). Here k is in the reciprocal axes of the conventional cell. Valleys with a barrier of under 15 meV between them count as one.", "BoltzTraP2 interpolated the bands from 619 k-points that symmetry leaves distinct, and misses further points in and around the overlap by about 6 meV.", "If the real crystal has a gap, even HSE06 may leave it too narrow or closed, since the structure was relaxed without one, which can move the bonds that set it.", "The undoped values hang on the overlap, and the coefficient above all on the assumption that electrons and holes have the same relaxation time. At 300, 600 and 900 K the two sets disagree even in its sign, so the bands alone don't settle it.", "The highest power factor is sought among the dopings of 10¹⁷ to 10²¹ per cm³ that give the coefficient the carriers' own sign, and leave the Fermi level within 0.5 eV of the overlap. At 300, 600 and 900 K it is still rising at one of those limits. At 300, 600 and 900 K its coefficient is under 100 μV/K in size, so the carriers' own conduction of heat would leave a poor thermoelectric.", "The remaining notes are on the crystal's structure and ground state.", "The crystal's relaxation began in space group P2_1/c with 12 atoms in the primitive cell, and ended within 0.03 Å of the higher symmetry of space group C2/m."]}, "run_times": {"this_property": ["r²SCAN single point, 2 runs (6 atoms): 7 s (60 k-points) and 29 s (648 k-points) on 4 vCPUs (AMD EPYC).", "r²SCAN single point with band energies (6 atoms, 320 k-points, bands at 418 k-points): 15 s on 16 vCPUs (AMD EPYC).", "r²SCAN+SOC single point with band energies, 3 runs (6 atoms, 336 k-points): from 14 s (bands at 88 k-points) to 45 s (bands at 309 k-points) on 16 vCPUs, summing to 95 s.", "BoltzTraP2, band interpolation and Boltzmann transport (6 atoms, 5 bands, 619 irreducible k-points): 8 s on 4 vCPUs (AMD EPYC).", "BoltzTraP2, band interpolation and search for valleys (6 atoms, 5 bands, 619 irreducible k-points): 5 s on 4 vCPUs (AMD EPYC).", "Together these used 33 vCPU-minutes."]}}